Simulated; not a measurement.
{"formula": "TbNi4Au", "space_group": "F-43m", "property": "optical response and colour of a metal", "method": {"name": "r²SCAN", "program": "our DFT code", "known_error": "In our tests on 21 metals, its reflectance near 633 nm missed the measured one by 4 percentage points in the median, but by 19 to 28 in copper, TiN and AuAl₂, and in an earlier test by 38 in VN."}, "notes": ["The spectrum is that of independent particles, without local fields or spin–orbit coupling. The free electrons' damping isn't calculated, but taken as 0.1 eV. The transitions between bands are smeared by 0.1 eV, and their lifetimes, which would smooth peaks and dips, are left out.", "A reflectance is a flat surface's at normal incidence, and the colour is that of its mirror reflection in daylight. They and ε are means over polarisations. The film is free-standing and has that mean ε, and the sunlight is AM1.5G. The sphere is far smaller than the wavelength, and a value for a range is a mean over photon energy.", "These are the figures of the magnetic order that is given, and can change much with that order. The plasma energy and colour can be far off if the moments are false. The 4f electrons of Tb are held in the core, so every transition from or to them is missing.", "The lowest plasmon is taken as the first energy at which ε₁ rises through zero with an ε₂ under 2, or under 5 if that zero is sharp. The strongest peak of energy loss can lie far higher. Over 8 eV ε₁ often grazes zero, so the plasmon can be many eV wide, and another zero could have counted. Its energy hasn't been tested against measurement.", "The remaining notes are on the crystal's structure and ground state.", "Tb is calculated as trivalent, with its 4f electrons held in the core, so their moment and levels are left out. Its PAW file is pslibrary's, regenerated with an added f projector that was set by agreement with VASP.", "The ground state's values with spin–orbit coupling are our DFT code's without it, plus the changes that VASP finds in r²SCAN, since our DFT code can't add it with our PAW files that hold 4f electrons in the core."], "caution": "The crystal's structure or ground state is in some doubt; see the notes after the results.", "structure": {"cell": {"a": 6.924}, "sites": [["Tb", "4a", 0, 0, 0], ["Ni", "16e", 0.6241, 0.6241, 0.6241], ["Au", "4c", 0.25, 0.25, 0.25]], "relaxed_in": "r²SCAN", "starting_structure": "a calculated one from the Materials Project"}, "values": {"unscreened_plasma_energy_of_free_electrons_eV": 3.24, "lowest_plasmon_eV": 10.58, "interband_onset_eV": null, "reflectance_percent": {"450 nm": 57, "550 nm": 65, "633 nm": 65, "650 nm": 65}, "permittivity_at_633_nm": {"ε1": -9.6, "ε2": 26}, "interband_ε2": {"0.5 eV": 61, "0.75 eV": 46, "1 eV": 49, "1.25 eV": 41, "1.5 eV": 39, "2 eV": 25, "3 eV": 8.7, "5 eV": 6.2}, "plasmonic_quality_−ε1/ε2_at_633_nm": 0.37, "colour_CIELAB": {"L*": 84, "a*": -2, "b*": 7, "C*": 8}, "sunlight_absorbed_by_an_opaque_piece_percent": 37, "daylight_through_a_10_nm_film_percent": 21, "absorption_of_a_small_sphere_in_water_um2_per_um3": {"400 to 700 nm": 19, "700 to 1350 nm": 3.6}, "mean_interband_ε2_from_800_to_2500_nm": 46}, "ground_state": {"method": "r²SCAN", "program": "our DFT code", "energy_above_hull_meV_per_atom": 27, "magnetic_order_without_4f_moments": "ferromagnetic"}, "notes_on_the_results": {"notes": ["The mean ε₁ first rises through zero at 0.64 eV, but with an ε₂ of 51 that is too damped to count as a plasmon. The lowest zero that is sharp, or has little loss, is the plasmon at 10.58 eV.", "Up to 8 eV, the mean ε₂ of the transitions between bands has a local peak of 8.6 at 5.7 eV. It is already over 1 at 0.3 eV, the lowest energy that is looked at, so no onset is given. A clear window, in which it stays under 1 just above the plasmon, is looked for only where the plasmon lies under 5 eV.", "Between 0.5 and 5 eV, a small sphere of it in water absorbs with its most prominent peak at 4.96 eV, where its cross-section for each volume is 67 μm² per μm³ and ε is −0.44 + 6.4i. The sphere's plasmon needs ε₁ near −3.5 and a small ε₂.", "The remaining notes are on the crystal's structure and ground state.", "Learned potentials relaxed some other structures of this formula and put them higher, and DFT didn't calculate them, so one may still be lower.", "DFT often gives a metal weak moments, outside its 4f shells, that the real one lacks, so this one's may not be real."]}, "run_times": {"this_property": ["Our DFT code, r²SCAN single point with independent-particle optics (6 atoms, 10×10×10 k-mesh, 52 empty bands, spin-polarised): 10 min on 4 vCPUs (AMD EPYC)."]}}